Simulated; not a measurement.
{"formula": "SrVSbO6", "space_group": "P-31c", "property": "relaxed structure and formation energy", "method": {"name": "r²SCAN", "program": "dft", "known_error": "On oxides and halides in our tests, it missed measured formation enthalpies by 0.07 eV per atom and volumes by 1% on average. Its competing phases and elements may have used any of our builds. Put on one zero, their energies agreed within 0.13 meV per atom in nine of ten, but about one magnetic run in fifty ended in another state."}, "notes": ["A learned potential took the relaxation's first steps, and DFT finished it. No distortion of lower symmetry was looked for, except any that an order of spins or orbitals brings, so the crystal may be unstable against one.", "The values with spin–orbit coupling rest on a further run, with no atom moved. All the others leave it out.", "The hull is built from a list of measured and predicted phases of these elements, in the same method. Most of those were relaxed by a learned potential and then loosely by DFT, which in a few left the potential's cell as it was.", "In our tests the cohesive energies of 22 transition metals missed by 0.4 eV per atom on average, and a compound carries its elements' errors in proportion.", "Our list of phases has no other structure of this formula, so none was compared.", "In our tests on thirteen oxides of pentavalent V, the gap in r²SCAN was from 13% narrower than the measured one to 30% wider, and more often wider."], "values": {"formation_energy_eV_per_atom": -2.369, "energy_above_hull_meV_per_atom": 82, "cohesive_energy_eV_per_atom": 5.26, "band_gap_eV": 2.11, "gap_is_direct": false, "least_direct_gap_eV": 2.17, "density_g_per_cm3": 4.8, "volume_Å3_per_atom": 13.69, "magnetic_order": "none", "formation_energy_with_spin_orbit_eV_per_atom": -2.365, "band_gap_with_spin_orbit_eV": 2.11, "least_direct_gap_with_spin_orbit_eV": 2.16, "dimensions_of_bonding": 3, "is_polar": false, "nearest_neighbours_Å": {"V–O": 1.88, "Sb–O": 1.98, "Sr–O": 2.55}, "neighbours": {"Sr": "6 O at 2.55 Å [SrO₆ octahedron, angles 85 to 95°]", "V": "6 O at 1.88 Å [VO₆ octahedron, angles 82 to 99°]", "Sb": "6 O at 1.98 Å [SbO₆ octahedron, angles 77 to 99°]", "O": "1 V at 1.88 Å, 1 Sb at 1.98 Å (V–O–Sb 101°) and 1 Sr at 2.55 Å"}, "shortest_distances_of_other_pairs_Å": {"V–Sb": 2.98}, "lowest_mixture_of_other_formulas": [{"formula": "SrSb2O6", "space_group": "P-31m", "share_of_atoms": 0.5, "formation_energy_eV_per_atom": -2.081, "structure_is_from": "the Materials Project"}, {"formula": "SrV2O6", "space_group": "Pnma", "share_of_atoms": 0.5, "formation_energy_eV_per_atom": -2.821, "structure_is_from": "the Materials Project"}], "energy_above_that_mixture_meV_per_atom": 82}, "structure": {"cell": {"a": 5.16, "c": 10.686}, "sites": [["Sr", "2b", 0, 0, 0], ["V", "2c", "1/3", "2/3", 0.25], ["Sb", "2d", "2/3", "1/3", 0.25], ["O", "12i", 0.0142, 0.393, 0.149]], "relaxed_in": "r²SCAN", "before_relaxation": {"source": "a calculated one from the Alexandria database", "space_group": "P-31c", "cell": {"a": 5.234, "c": 10.804}, "sites": [["Sr", "2b", 0, 0, 0], ["V", "2c", "1/3", "2/3", 0.25], ["Sb", "2d", "2/3", "1/3", 0.25], ["O", "12i", 0.0136, 0.3912, 0.1487]]}}, "notes_on_the_results": {"notes": ["Through its 6 O, Sr shares corners with 6 V and 6 Sb. Through its 6 O, V shares edges with 3 Sb, and corners with 6 Sr. Through its 6 O, Sb shares edges with 3 V, and corners with 6 Sr.", "The formation energy is relative to fcc Sr (ferromagnetic in r²SCAN, unlike the real metal; the moments lower that metal by about 8 meV per Sr atom), bcc V, rhombohedral Sb and O₂ molecules.", "No moments survive from a start with parallel spins.", "The band gap is indirect, from a point near k = (0.25, 0.25, 0.42) to Γ. The least direct gap lies at Γ. Here k is in the reciprocal axes of the conventional cell."]}, "run_times": {"relaxation_and_ground_state": ["The learned potential PET-OMat, first guess at the structure, which DFT may not use (18 atoms): 9 s on 4 vCPUs (Intel Xeon).", "r²SCAN single point, 3 runs (18 atoms): from 7 s (32 k-points) to 18 s (196 k-points) on 4 vCPUs (AMD EPYC), summing to 38 s.", "r²SCAN relaxation (18 atoms, 48 k-points, 6 steps): 15 s on 4 vCPUs (AMD EPYC).", "r²SCAN single point with band energies, 2 runs (18 atoms, 48 k-points): 13 s (bands at 27 k-points) and 16 s (bands at 36 k-points) on 4 vCPUs (AMD EPYC).", "r²SCAN+SOC single point with band energies (18 atoms, 32 k-points, bands at 10 k-points): 9 s on 16 vCPUs (AMD EPYC).", "Together these used 8.5 vCPU-minutes."]}}